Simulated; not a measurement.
{"formula": "C16H14N4", "space_group": "P-1", "property": "electric field gradients and quadrupole couplings", "method": {"name": "r²SCAN+rVV10", "program": "dft", "known_error": "In our tests on 74 crystals, 83 quadrupole couplings of various elements lay typically 10% from the measured ones, and within 25% four times in five, though small ones can be far off."}, "notes": ["The gradients are for atoms at rest. Vzz is the tensor's principal value of largest size. A coupling is the size of eQVzz/h, for the isotope's tabulated quadrupole moment Q (Stone, IAEA, INDC(NDS)-0833, 2021). A site's number counts its element's sites in the structure's order.", "Our tests had no ²H, and no ¹⁴N in a molecule. Where water or a CH₃, NH₃ or NH₄ group turns, a measured coupling is an average, and can be far smaller.", "The remaining notes are on the crystal's structure and ground state.", "In a crystal of molecules, the gap in r²SCAN+rVV10 was typically 35 to 45% narrower than by G₀W₀ in our tests."], "caution": "Some of these results are doubtful; see the notes after them.", "values": {"sites": {"C1": {"Vzz_1e21_V_per_m2": 2.37, "asymmetry": 0.2}, "C2": {"Vzz_1e21_V_per_m2": 2.31, "asymmetry": 0.19}, "C3": {"Vzz_1e21_V_per_m2": -2.59, "asymmetry": 0.13}, "C4": {"Vzz_1e21_V_per_m2": -2.2, "asymmetry": 0.96}, "C5": {"Vzz_1e21_V_per_m2": 2.94, "asymmetry": 0.65}, "C6": {"Vzz_1e21_V_per_m2": 1.81, "asymmetry": 0.47}, "C7": {"Vzz_1e21_V_per_m2": 2.99, "asymmetry": 0.65}, "C8": {"Vzz_1e21_V_per_m2": 1.9, "asymmetry": 0.28}, "C9": {"Vzz_1e21_V_per_m2": 3.8, "asymmetry": 0.11}, "C10": {"Vzz_1e21_V_per_m2": 2.19, "asymmetry": 0.29}, "C11": {"Vzz_1e21_V_per_m2": -2.17, "asymmetry": 0.95}, "C12": {"Vzz_1e21_V_per_m2": -2.59, "asymmetry": 0.11}, "C13": {"Vzz_1e21_V_per_m2": 2.1, "asymmetry": 0.2}, "C14": {"Vzz_1e21_V_per_m2": 2.25, "asymmetry": 0.17}, "C15": {"Vzz_1e21_V_per_m2": 1.89, "asymmetry": 0.41}, "C16": {"Vzz_1e21_V_per_m2": 3.8, "asymmetry": 0.08}, "H1": {"Vzz_1e21_V_per_m2": 2.9, "asymmetry": 0.08, "isotope": "2H", "quadrupole_coupling_size_MHz": 0.2, "highest_NQR_line_MHz": 0.154}, "H2": {"Vzz_1e21_V_per_m2": 2.9, "asymmetry": 0.07, "isotope": "2H", "quadrupole_coupling_size_MHz": 0.201, "highest_NQR_line_MHz": 0.154}, "H3": {"Vzz_1e21_V_per_m2": 2.75, "asymmetry": 0.24, "isotope": "2H", "quadrupole_coupling_size_MHz": 0.19, "highest_NQR_line_MHz": 0.154}, "H4": {"Vzz_1e21_V_per_m2": 2.8, "asymmetry": 0.07, "isotope": "2H", "quadrupole_coupling_size_MHz": 0.193, "highest_NQR_line_MHz": 0.149}, "H5": {"Vzz_1e21_V_per_m2": 2.56, "asymmetry": 0.25, "isotope": "2H", "quadrupole_coupling_size_MHz": 0.177, "highest_NQR_line_MHz": 0.144}, "H6": {"Vzz_1e21_V_per_m2": 2.8, "asymmetry": 0.07, "isotope": "2H", "quadrupole_coupling_size_MHz": 0.194, "highest_NQR_line_MHz": 0.149}, "H7": {"Vzz_1e21_V_per_m2": 2.92, "asymmetry": 0.08, "isotope": "2H", "quadrupole_coupling_size_MHz": 0.202, "highest_NQR_line_MHz": 0.155}, "H8": {"Vzz_1e21_V_per_m2": 2.94, "asymmetry": 0.07, "isotope": "2H", "quadrupole_coupling_size_MHz": 0.203, "highest_NQR_line_MHz": 0.156}, "H9": {"Vzz_1e21_V_per_m2": 2.97, "asymmetry": 0.08, "isotope": "2H", "quadrupole_coupling_size_MHz": 0.205, "highest_NQR_line_MHz": 0.158}, "H10": {"Vzz_1e21_V_per_m2": 2.89, "asymmetry": 0.07, "isotope": "2H", "quadrupole_coupling_size_MHz": 0.2, "highest_NQR_line_MHz": 0.154}, "H11": {"Vzz_1e21_V_per_m2": 2.84, "asymmetry": 0.05, "isotope": "2H", "quadrupole_coupling_size_MHz": 0.196, "highest_NQR_line_MHz": 0.15}, "H12": {"Vzz_1e21_V_per_m2": 2.84, "asymmetry": 0.05, "isotope": "2H", "quadrupole_coupling_size_MHz": 0.197, "highest_NQR_line_MHz": 0.15}, "H13": {"Vzz_1e21_V_per_m2": 2.95, "asymmetry": 0.08, "isotope": "2H", "quadrupole_coupling_size_MHz": 0.204, "highest_NQR_line_MHz": 0.157}, "H14": {"Vzz_1e21_V_per_m2": 2.91, "asymmetry": 0.07, "isotope": "2H", "quadrupole_coupling_size_MHz": 0.201, "highest_NQR_line_MHz": 0.155}, "N1": {"Vzz_1e21_V_per_m2": -8.33, "asymmetry": 0.38, "Vzz_axis": "at 85° to the line to its nearest atom, an H", "isotope": "14N", "quadrupole_coupling_size_MHz": 4.12, "highest_NQR_line_MHz": 3.48}, "N2": {"Vzz_1e21_V_per_m2": -7.62, "asymmetry": 0.15, "Vzz_axis": "at 57° to its shortest bond (to C)", "isotope": "14N", "quadrupole_coupling_size_MHz": 3.76, "highest_NQR_line_MHz": 2.96}, "N3": {"Vzz_1e21_V_per_m2": -7.87, "asymmetry": 0.13, "Vzz_axis": "at 57° to its shortest bond (to C)", "isotope": "14N", "quadrupole_coupling_size_MHz": 3.89, "highest_NQR_line_MHz": 3.05}, "N4": {"Vzz_1e21_V_per_m2": -8.29, "asymmetry": 0.43, "Vzz_axis": "at 86° to the line to its nearest atom, an H", "isotope": "14N", "quadrupole_coupling_size_MHz": 4.1, "highest_NQR_line_MHz": 3.51}}}, "structure": {"cell": {"a": 7.433, "b": 8.769, "c": 10.249, "alpha": 103.21, "beta": 97.76, "gamma": 102.97}, "sites": [["C", "2i", -0.0034, 0.3377, 0.4673], ["C", "2i", 0.0069, 0.5823, 0.6344], ["C", "2i", 0.0042, 0.4178, 0.6035], ["C", "2i", 0.097, 0.3753, 0.8316], ["C", "2i", 0.1571, 0.2973, 0.0295], ["C", "2i", 0.2244, 0.5286, 0.8927], ["C", "2i", 0.2608, 0.0924, 0.5509], ["C", "2i", 0.2798, 0.4463, 0.099], ["C", "2i", 0.3138, 0.5634, 0.027], ["C", "2i", 0.3064, 0.9645, 0.9652], ["C", "2i", 0.3264, 0.0832, 0.3365], ["C", "2i", 0.3917, 0.006, 0.1034], ["C", "2i", 0.4024, 0.2335, 0.6118], ["C", "2i", 0.4119, 0.9584, 0.8636], ["C", "2i", 0.4689, 0.2296, 0.3887], ["C", "2i", 0.493, 0.6966, 0.4728], ["H", "2i", -0.0019, 0.2112, 0.4419], ["H", "2i", 0.0048, 0.6467, 0.7375], ["H", "2i", 0.0668, 0.7942, 0.3379], ["H", "2i", 0.1305, 0.2008, 0.0804], ["H", "2i", 0.1504, 0.9128, 0.1703], ["H", "2i", 0.17, 0.0377, 0.6118], ["H", "2i", 0.1547, 0.9393, 0.9373], ["H", "2i", 0.2541, 0.6178, 0.836], ["H", "2i", 0.3477, 0.4679, 0.2042], ["H", "2i", 0.3412, 0.9297, 0.7581], ["H", "2i", 0.3831, 0.5838, 0.432], ["H", "2i", 0.4118, 0.6817, 0.0741], ["H", "2i", 0.4254, 0.2881, 0.7206], ["H", "2i", 0.4543, 0.7157, 0.6788], ["N", "2i", -0.0009, 0.3278, 0.6997], ["N", "2i", 0.0664, 0.2609, 0.9002], ["N", "2i", 0.2224, 0.0171, 0.4175], ["N", "2i", 0.277, 0.0016, 0.2004]], "relaxed_in": "r²SCAN+rVV10", "starting_structure": "a measured one from the Crystallography Open Database"}, "ground_state": {"method": "r²SCAN+rVV10", "program": "dft", "energy_above_hull_meV_per_atom": 183, "magnetic_order": "none"}, "notes_on_the_results": {"notes": ["By Löwdin's projections, N1's p orbital along the axis of Vzz holds 1.63 electrons, and the two across it 1.23 each on average; N3's p orbital along the axis of Vzz holds 1.58 electrons, and the two across it 1.19 each on average; N4's p orbital along the axis of Vzz holds 1.63 electrons, and the two across it 1.23 each on average. These counts move charge from anions to cations, so they compare only between sites with like neighbours, and to about 0.03 electron. In our tests such counts followed large changes of a gradient, but not always those of about 10%.", "Where the asymmetry is near 1, Vzz's sign and axis say little.", "The remaining notes are on the crystal's structure and ground state.", "Its volume ends 6% smaller than in the measured structure from which it began. The calculation leaves out thermal and zero-point expansion."]}, "run_times": {"this_property": ["r²SCAN+rVV10 single point with electric field gradients (68 atoms, 75 k-points): 29 s on 16 vCPUs (AMD EPYC).", "r²SCAN+rVV10 single point (68 atoms, 75 k-points): 44 s on 16 vCPUs (AMD EPYC).", "Together these used 19 vCPU-minutes."]}}